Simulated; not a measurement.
{"formula": "MgSnAs2", "space_group": "I-42d", "property": "point defect", "of": {"defect": "Fe on Sn's site"}, "method": {"name": "HSE06 supercell at one k-point, with the atoms held where r²SCAN+rVV10 left them after a search in PBEsol, and corrected for its size", "program": "VASP 6.6.1, with our DFT code for the band gap and the permittivities, and pydefect 0.10.1 for the correction", "known_error": "Twelve levels of V to Ni in five semiconductors, none an oxide or halide, lay 0.2 eV too near the valence band on average and up to 0.75."}, "notes": ["Charges from +2 to −4 were calculated, in a supercell of 48 atoms whose images lie 11.3 Å apart. There, at one mean-value k-point, away from Γ, VASP relaxed 33 defect structures with PBEsol, and then, with r²SCAN+rVV10, the best at each charge that the defect held. A relaxation stops, often at its first step in the second functional, once it is predicted to gain under 4 meV more in the first or 8 meV in the second, and that gain is counted. One that runs out of steps may have up to 50 meV left. The size correction (after Kumagai and Oba) uses a static permittivity of 11.7 to 12.5 by axis.", "Only the nearest neighbours are listed, so longer bonds may be left out."], "caution": "Some of these results are doubtful; see the notes after them.", "values": {"host_band_gap_eV": 1.3, "stable_charges": [0, -1, -2], "transition_levels": [{"charges": "0/-1", "above_valence_band_eV": null, "below_conduction_band_eV": null}, {"charges": "-1/-2", "above_valence_band_eV": 1.28, "below_conduction_band_eV": 0.01}]}, "structure": {"cell": {"a": 6.072, "c": 11.871}, "sites": [["Mg", "4a", 0, 0, 0], ["Sn", "4b", 0, 0, 0.5], ["As", "8d", 0.2499, 0.25, 0.125]], "relaxed_in": "r²SCAN+rVV10", "starting_structure": "a calculated one from the Materials Project"}, "ground_state": {"method": "r²SCAN+rVV10", "program": "our DFT code", "energy_above_hull_meV_per_atom": 0, "magnetic_order": "none"}, "notes_on_the_results": {"notes": ["VASP then ran HSE06 on five of the defect's structures and on the perfect cell, with the atoms held. Those are the states that were stable in r²SCAN or might become so, and the hybrid hasn't tested any other charge. The valence-band top is the perfect cell's highest level, moved by r²SCAN's step from its k-point to the true top, and the gap of 1.3 eV is HSE06's by our DFT code. These values leave out spin–orbit coupling, which narrows the ground state's gap by 0.07 eV.", "A carrier is widely spread in the hybrid. In so small a cell its exchange with itself and the size correction then make its level too deep, so that isn't settled. In our tests such acceptors came out 0.15 to 0.35 eV deeper than measured.", "As the Fermi level rises through the gap, the defect's charge goes from 0 to −1, then −2. (0/−1) isn't settled, and came out 0.26 eV above the valence-band top and 1.03 eV below the conduction-band bottom. (−1/−2) lies 1.28 eV above the valence-band top and 0.01 eV below the conduction-band bottom. No positive state was found to be stable in the gap (though the crossing (+1/0) lies only 0.05 eV inside the valence band).", "Counting from the valence-band top, the study from r²SCAN+rVV10's energies, in the same gap, has (0/−1) at 0.25 eV.", "At a charge of −2, with four unpaired electrons and 96% of the atoms' spin on one Fe, it has 4 As at 2.40 Å, where Sn had 4 As at 2.61 Å. At a charge of −1, with five unpaired electrons and 88% of the atoms' spin on one Fe, it has 4 As at 2.42 Å, where Sn had 4 As at 2.61 Å. At a charge of 0, with four unpaired electrons and 90% of the atoms' spin on one Fe, it has 4 As at 2.38 Å, where Sn had 4 As at 2.61 Å.", "At a charge of −2, HSE06 leaves a force of 0.7 eV/Å, net of any in the perfect cell, on an atom, so that state might gain up to some tenths of an eV by relaxing. At a charge of 0 a carrier has a wide orbital, which in so small a cell gains up to 0.10 eV too much by exchange with itself, so it may be bound that much less.", "Where Fe has a partly filled d or f shell, its levels are less sure, since its structures and spins are r²SCAN's, and a hybrid too can misplace such a shell. That near the conduction-band bottom, and at so high a charge, (−1/−2) may not lie in the gap at all, given the error of the correction for the cell's size.", "The remaining notes are on the crystal's structure and ground state.", "At its size, the gap in r²SCAN+rVV10 is typically 20 to 40% too narrow, by our tests, and can be under half the real one."]}, "run_times": {"this_property": ["Our DFT code, r²SCAN single point, 2 runs (8 atoms): 5 s (75 k-points) and 12 s (200 k-points) on 4 vCPUs.", "Our DFT code, r²SCAN single point with band energies, 3 runs (8 atoms): from 8 s (5×5×5 k-mesh, bands at 4 k-points) to 23 s (75 k-points, bands at 49 k-points) on 4 vCPUs, summing to 48 s.", "Our DFT code, HSE06 single point with band energies (8 atoms, 75 k-points, bands at 2 k-points): 52 s on 16 vCPUs (AMD EPYC).", "Our DFT code, r²SCAN DFPT Γ-point phonons, permittivity and Born charges with their ground state (8 atoms, 5×5×5 k-mesh, 9×9×9 k-mesh for the density and further k-points of its own for the field's response): 73 s on 16 vCPUs (AMD EPYC).", "pydefect, finite-size charge corrections, 39 runs: 2 to 4 s each on 4 vCPUs, summing to 89 s.", "Its runs, timed or not, include those on the perfect crystal, and the semilocal search for the defect's structures."]}}